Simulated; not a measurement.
{"formula": "Hf3GeO8", "space_group": "P-43m", "property": "lattice thermal conductivity", "of": {"temperature_K": 600}, "method": {"name": "the phonons' Boltzmann equation with three-phonon, four-phonon and isotope scattering, and wave-like tunnelling between branches, on forces from r²SCAN", "program": "The DFT code, phono3py 4.13 and FourPhonon 1.3, with our own scripts for the force constants", "known_error": "In our test of r²SCAN near 300 K on 7 crystals with such strongly damped phonons, it was typically a factor of 1.4 from the measured value, and mostly too low."}, "notes": ["The crystal is taken as perfectly ordered, and any mixing of its elements on one kind of site, as in a solid solution, would usually lower the conductivity, and greatly if their masses differ widely.", "The conductivity is a mean over directions, for the perfect lattice as it is at 0 K, whether or not that survives to this temperature.", "The force constants were fitted to the forces in 62 randomly displaced supercells, with Born charges found by perturbation theory with r²SCAN.", "The strongest bonds set the cubic forces' share, which says little of a loosely held atom.", "The carriers' medians are weighted by the heat that each mode carries, and that of the free path needn't be the product of the other two. These medians follow whichever modes still carry the heat, so more scattering can raise them.", "Branches are counted from the lowest at each wavevector.", "The phonons' mesh has 729 wavevectors, and a listed mode's share of the heat is that of all its equivalent wavevectors together. The modes nearest Γ also stand for the longer waves that the mesh misses, so their shares, and those of the lowest frequencies, depend on the mesh.", "Tunnelling between branches is in the conductivity, and is left out of the shares of the heat and of the medians. Tunnelling isn't calculated again for any figure in grains, with one isotope or without four-phonon scattering.", "The grains' walls are taken to scatter every phonon.", "Wavevectors q are in the reciprocal axes of the conventional cell.", "The values leave out spin–orbit coupling.", "The remaining notes are on the crystal's structure and ground state.", "The gap in r²SCAN is typically 20 to 30% too narrow, by our tests."], "caution": "Some of these results are doubtful; see the notes after them.", "structure": {"cell": {"a": 5.036}, "sites": [["Hf", "3c", 0, 0.5, 0.5], ["Ge", "1a", 0, 0, 0], ["O", "4e", 0.2043, 0.2043, 0.2043], ["O", "4e", 0.6997, 0.6997, 0.6997]], "relaxed_in": "r²SCAN", "starting_structure": "a calculated one from the Alexandria database"}, "values": {"conductivity_W_per_m_K": 3.5, "isotopically_pure_conductivity_W_per_m_K": 3.6, "conductivity_in_100_nm_grains_W_per_m_K": 2.8, "lattice_thermal_diffusivity_mm2_per_s": 1.0, "isochoric_heat_capacity_MJ_per_m3_K": 3.56, "heat_carriers": {"median_free_path_nm": 14, "median_speed_km_per_s": 3.1, "median_lifetime_ps": 4.3, "percent_of_heat_capacity_that_carries_half_the_heat": 0.6}, "frequency_below_which_heat_is_carried_cm-1": {"50%": 64, "90%": 313}, "percent_of_heat_by_frequency_cm-1": {"0 to 50": 37, "50 to 100": 32, "100 to 150": 10, "150 to 200": 5, "200 to 250": 2, "250 to 300": 3, "300 to 350": 2, "350 to 400": 2, "400 to 450": 2, "over 450": 5}, "percent_of_heat_by_branch": {"1": 19, "2": 24, "3": 26, "4": 3, "5": 2, "6": 6, "7 to 36": 19}, "modes_that_carry_the_most_heat": [{"branch": 3, "at": "q = (1/9, 0, 0)", "equivalent_wavevectors": 6, "frequency_cm-1": 48, "speed_km_per_s": 6.5, "lifetime_ps": 20, "percent_of_heat": 13.7}, {"branch": 2, "at": "q = (1/9, 1/9, 0)", "equivalent_wavevectors": 12, "frequency_cm-1": 37, "speed_km_per_s": 3.5, "lifetime_ps": 18, "percent_of_heat": 6.4}, {"branch": 3, "at": "q = (1/9, 1/9, 0)", "equivalent_wavevectors": 12, "frequency_cm-1": 64, "speed_km_per_s": 5.7, "lifetime_ps": 6.2, "percent_of_heat": 5.7}, {"branch": 1, "at": "q = (1/9, 1/9, 0)", "equivalent_wavevectors": 12, "frequency_cm-1": 32, "speed_km_per_s": 3.1, "lifetime_ps": 15, "percent_of_heat": 4.0}, {"branch": 2, "at": "q = (1/9, 0, 0)", "equivalent_wavevectors": 6, "frequency_cm-1": 21, "speed_km_per_s": 2.9, "lifetime_ps": 24, "percent_of_heat": 3.2}, {"branch": 1, "at": "q = (1/9, 0, 0)", "equivalent_wavevectors": 6, "frequency_cm-1": 21, "speed_km_per_s": 2.9, "lifetime_ps": 24, "percent_of_heat": 3.2}, {"branch": 2, "at": "q = (2/9, 1/9, 0)", "equivalent_wavevectors": 24, "frequency_cm-1": 53, "speed_km_per_s": 3.3, "lifetime_ps": 5.7, "percent_of_heat": 2.7}, {"branch": 3, "at": "q = (1/9, 1/9, 1/9)", "equivalent_wavevectors": 8, "frequency_cm-1": 78, "speed_km_per_s": 5.7, "lifetime_ps": 4.5, "percent_of_heat": 2.5}], "heat_capacity_weighted_anharmonic_linewidth_percent_of_frequency": 4.5, "cubic_forces_at_classical_thermal_displacements_percent_of_harmonic": 16, "four_phonon_percent_of_heat_carrying_phonons_scattering": 10, "tunnelling_percent_of_conductivity": 16}, "ground_state": {"method": "r²SCAN", "program": "dft", "energy_above_hull_meV_per_atom": 13, "magnetic_order": "none"}, "notes_on_the_results": {"notes": ["The conductivity would be 9% higher without four-phonon scattering, and unchanged in the relaxation-time approximation.", "Our own correction for the longest sound waves, which phono3py's mesh samples poorly, gives 13% of the conductivity.", "At 600 K its phonons are strongly damped. Heat then also shifts their frequencies, which is left out, and can change the value by a third or more.", "A separate calculation of its harmonic spectrum, by frozen waves, found no imaginary mode at its own wavevectors."]}, "run_times": {"this_property": ["Drawing of randomly displaced supercells: 1 s on 4 vCPUs (AMD EPYC).", "r²SCAN single point, 34 runs: from 8 s (48 atoms, 12 k-points) to 20 s (60 atoms, 12 k-points) on 16 vCPUs, summing to 7.4 min.", "r²SCAN single point, 32 runs: from 15 s (36 atoms, 2×2×2 k-mesh) to 35 s (48 atoms, 2×2×2 k-mesh) on 4 vCPUs (AMD EPYC), summing to 13 min.", "r²SCAN DFPT permittivity and Born charges with their ground state (12 atoms, 5×5×5 k-mesh, 5×5×5 k-mesh for the density and further k-points of its own for the field's response): 11 s on 4 vCPUs (AMD EPYC).", "phono3py and FourPhonon, phonon Boltzmann transport with three-phonon scattering and randomly sampled four-phonon processes, after a fit of force constants to given forces (12 atoms, 729 three-phonon q-points): 73 s on 16 vCPUs (AMD EPYC).", "Together these used 3.2 vCPU-hours."]}}